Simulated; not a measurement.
{"formula": "Pd3Au2Zn2", "space_group": "C2/m", "property": "optical response and colour of a metal", "method": {"name": "r²SCAN", "program": "dft", "known_error": "In our tests on 21 metals, its reflectance near 633 nm missed the measured one by 4 percentage points in the median, but by 19 to 28 in copper, TiN and AuAl₂, and in an earlier test by 38 in VN."}, "notes": ["The spectrum is that of independent particles, without local fields or spin–orbit coupling. The free electrons' damping isn't calculated, but taken as 0.1 eV. The transitions between bands are smeared by 0.1 eV, and their lifetimes, which would smooth peaks and dips, are left out.", "A reflectance is a flat surface's at normal incidence, and the colour is that of its mirror reflection in daylight. They and ε are means over polarisations. The film is free-standing and has that mean ε, and the sunlight is AM1.5G. The sphere is far smaller than the wavelength, and a value for a range is a mean over photon energy.", "r²SCAN puts the filled d bands of Au too high, so any transitions from them begin too low, in a true metal by some tenths of an eV.", "The lowest plasmon is taken as the first energy at which ε₁ rises through zero with an ε₂ under 2, or under 5 if that zero is sharp."], "values": {"unscreened_plasma_energy_of_free_electrons_eV": 6.43, "least_unscreened_plasma_energy_over_polarisations_eV": 5.82, "polarisation_of_plasmon_and_onset": "in the direction in which the crystal conducts best", "lowest_plasmon_eV": null, "interband_onset_eV": null, "reflectance_percent": {"450 nm": 53, "550 nm": 56, "633 nm": 57, "650 nm": 57}, "permittivity_at_633_nm": {"ε1": -5.2, "ε2": 14}, "interband_ε2": {"0.5 eV": 46, "0.75 eV": 27, "1 eV": 17, "1.25 eV": 15, "1.5 eV": 14, "2 eV": 14, "3 eV": 9.6, "5 eV": 5.9}, "plasmonic_quality_−ε1/ε2_at_633_nm": 0.36, "colour_CIELAB": {"L*": 79, "a*": 0, "b*": 2, "C*": 2}, "sunlight_absorbed_by_an_opaque_piece_percent": 33, "daylight_through_a_10_nm_film_percent": 30, "width_of_hyperbolic_range_eV": 0.0, "absorption_of_a_small_sphere_in_water_um2_per_um3": {"400 to 700 nm": 21, "700 to 1350 nm": 5.7}, "mean_interband_ε2_from_800_to_2500_nm": 21}, "structure": {"cell": {"a": 8.67, "b": 3.929, "c": 6.441, "beta": 102.64}, "sites": [["Pd", "2a", 0, 0, 0], ["Pd", "4i", 0.137, 0, 0.4296], ["Au", "4i", 0.4077, 0, 0.2622], ["Zn", "4i", 0.3013, 0, 0.8313]], "relaxed_in": "r²SCAN", "starting_structure": "a calculated one from the Alexandria database"}, "ground_state": {"method": "r²SCAN", "program": "dft", "energy_above_hull_meV_per_atom": 63, "magnetic_order": "none"}, "notes_on_the_results": {"notes": ["The free electrons' plasma energy is 6.43 eV (6.7 at 8° from a, 6.7 along b and 5.8 nearly perpendicular to the ab plane). The plasmon is given for light polarised in the direction in which the crystal conducts best. That polarisation's ε₁ first rises through zero at 9.03 eV, but with an ε₂ of 2.8 that is too damped to count as a plasmon. With such a loss a zero counts only if its width is under a fifth of its energy, and this one's width is more than that energy. That polarisation has no plasmon up to 24 eV.", "For light polarised in the direction in which the crystal conducts best, the ε₂ of the transitions between bands is already over 1 at 0.3 eV, the lowest energy that is looked at, so no onset is given.", "At 633 nm, depending on the polarisation, the reflectance runs from 52 to 62%, a contrast of 10 points.", "The absorption of a small sphere of it in water has no strong, clear peak between 0.5 and 5 eV, but rises to 76 μm² per μm³ by 5 eV. The sphere's plasmon needs ε₁ near −3.5 and a small ε₂.", "From 7.08 eV to 8 eV, the highest that is looked at, ε₁ is negative for one polarisation and positive for another, and that is the widest of several such stretches. But to count as hyperbolic it has to be larger in size than ε₂ in both, and no such range is 0.05 eV wide. Within that stretch it comes nearest at 7.99 eV, where ε is −0.31 + 3.3i nearly perpendicular to the bc plane and 0.25 + 3.4i along b."]}, "run_times": {"this_property": ["r²SCAN single point with independent-particle optics (7 atoms, 576 k-points, 288-point k-mesh for the optics, 108 bands, k·p interpolation between the k-points): 2.0 min on 4 vCPUs (AMD EPYC)."]}}